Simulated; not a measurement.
{"formula": "Hf2MnRu", "space_group": "P4/mmm", "property": "electric field gradients and quadrupole couplings", "method": {"name": "r²SCAN", "program": "dft", "known_error": "In our tests on 74 crystals, none a known magnet or with a U, 83 quadrupole couplings lay typically 10% from the measured ones, but small ones can be far off, and in four salts with nearly degenerate d orbitals Fe's Mössbauer splittings were mostly 1.6 to 3 times too large."}, "notes": ["The gradients are for atoms at rest. Vzz is the tensor's principal value of largest size. A coupling is the size of eQVzz/h, for the isotope's tabulated quadrupole moment Q (Stone, IAEA, INDC(NDS)-0833, 2021).", "Spin–orbit coupling is left out, which can move the gradients at and beside Hf. In our tests it moved some heavy elements' by next to nothing, and Bi's in Bi₂Se₃ by over half.", "The gradients are those of the magnetic state, whose order, uneven filling of the orbitals or slight distortion can give a site a gradient or an asymmetry that the structure's symmetry forbids. Where it makes a site's atoms differ, the largest is given. An NQR line leaves out the hyperfine field of that order, which would split it.", "The remaining notes are on the crystal's structure and ground state.", "r²SCAN can give a metal moments that are too large, or that the real one lacks, and can choose the wrong order."], "caution": "Some of these results are doubtful; see the notes after them.", "structure": {"cell": {"a": 3.208, "c": 6.642}, "sites": [["Hf", "2g", 0, 0, 0.2557], ["Mn", "1c", 0.5, 0.5, 0], ["Ru", "1d", 0.5, 0.5, 0.5]], "relaxed_in": "r²SCAN", "starting_structure": "a calculated one from the Alexandria database"}, "values": {"sites": {"Hf": {"Vzz_1e21_V_per_m2": -0.92, "asymmetry": 0.0, "isotope": "177Hf", "quadrupole_coupling_size_MHz": 75.3, "highest_NQR_line_MHz": 16.1}, "Mn": {"Vzz_1e21_V_per_m2": -0.2, "asymmetry": 0.0, "Vzz_axis": "along c", "isotope": "55Mn", "quadrupole_coupling_size_MHz": 1.59, "highest_NQR_line_MHz": 0.476}, "Ru": {"Vzz_1e21_V_per_m2": 1.14, "asymmetry": 0.0, "isotope": "101Ru", "quadrupole_coupling_size_MHz": 12.6, "highest_NQR_line_MHz": 3.79}}}, "ground_state": {"method": "r²SCAN", "program": "dft", "energy_above_hull_meV_per_atom": 79, "magnetic_order": "ferromagnetic", "kind_of_order_is_decided_in_this_method": false}, "notes_on_the_results": {"notes": ["By Löwdin's projections, Mn's d orbitals hold 5.77 electrons, and dxy + dx²−y² − (dxz + dyz)/2 − dz² is −0.09, with z along the axis of Vzz. These counts move charge from anions to cations, so they compare only between sites with like neighbours, and to about 0.03 electron. A positive imbalance makes Vzz more positive, but uneven p orbitals, which aren't counted, often outweigh it.", "At Hf and Ru, a coarser mesh of k-points may change the gradient by up to a quarter, or by 0.04 × 10²¹ V/m² where it is small.", "The remaining notes are on the crystal's structure and ground state.", "The magnetic order is undecided, since the lowest states are too close to rank with confidence."]}, "run_times": {"this_property": ["r²SCAN single point with electric field gradients, 2 runs (4 atoms, spin-polarised): 56 s (5,776 k-points) and 2.8 min (14,872 k-points) on 16 vCPUs (AMD EPYC).", "r²SCAN single point (4 atoms, 3,072 k-points, spin-polarised): 1.9 min on 4 vCPUs (AMD EPYC).", "Together these used 67 vCPU-minutes."]}}